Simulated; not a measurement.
{"formula": "Sr2BiMgO6", "space_group": "P2_1/c", "property": "orbital make-up of the electronic states", "method": {"name": "r²SCAN, with Löwdin's projections of the states", "program": "our DFT code", "known_error": "In our tests on 61 crystals, our DFT code and VASP agreed within 0.05 eV on a centre and 1 point on a share nine times in ten, but another choice of orbitals often changes a share by 10 to 60% of itself, and typically moves a centre by 0.1 eV, or by 0.3 for an early metal's d and 0.7 for a metal's p."}, "notes": ["Our DFT code projects the states on free atoms' orbitals, made orthogonal by Löwdin's method, and our own script averages over energy, so counts and shares are approximate.", "A shell's centre is the mean energy of the middle 80% of its filled states, over all its element's atoms, and its marks are the means around their 10% and 90% points. Its count includes its share of the bonds, so a formally empty shell has one too.", "What a shell has below the lowest energy that is counted, as in the 2s bands of N, O and F, is left out, so its count can be short.", "Energies are from the Fermi level, and states are counted down to −12 eV, or −17 for Bi 6s. A shell may have gaps between its marks, so its centre is a mean and needn't be a level. Weight in a distant band can pull a mark far out, and the centre too.", "Densities of states are of both spins, and are converged to about 5%, except beside narrow peaks and in dips. Those at the Fermi level are averaged over about 0.1 eV, so beside a steep edge they take in its tail.", "The rest of the states lies in shells that aren't named, such as most elements' outer s, or in no orbital, as between the atoms. Most metals' empty p shells aren't projected on, so their neighbours' counts and shares take in part of that weight.", "The empty d shell of Sr is projected on for the shares, and not for the counts.", "The d shell of Sr is wide enough to take in part of the neighbours' states, so its weight at the Fermi level can be too high.", "These states are calculated without spin–orbit coupling, which would split Bi 6p.", "The remaining notes are on the crystal's structure and ground state.", "r²SCAN can give a metal moments that are too large, or that the real one lacks, and can choose the wrong order."], "caution": "The crystal's structure or ground state is in some doubt; see the notes after the results.", "values": {"filled_shells": {"Bi 6s": {"electrons_per_atom": 0.9, "centre_eV": -8.26, "lower_mark_eV": -8.6, "upper_mark_eV": -8.1}, "Bi 6p": {"electrons_per_atom": 1.1, "centre_eV": -3.67, "lower_mark_eV": -4.3, "upper_mark_eV": -2.4}, "O 2p": {"electrons_per_atom": 5.1, "centre_eV": -1.49, "lower_mark_eV": -3.8, "upper_mark_eV": -0.4}}, "states_at_the_fermi_level_per_eV_per_atom": 0.59, "mean_states_per_eV_per_atom_in_ranges_from_the_fermi_level": {"−1.5 to 0 eV": 1.2, "−0.3 to 0 eV": 0.7, "0 to 0.3 eV": 0.33, "0 to 1.5 eV": 0.066}, "shares_at_the_fermi_level_percent": {"O 2p": 96, "Sr 4d": 2, "the rest": 2}, "states_at_the_fermi_level_per_eV_per_atom_of_its_element": {"Sr 4d": 0.058, "Bi 6s": 0.005, "Bi 6p": 0.009, "O 2p": 0.95}}, "structure": {"cell": {"a": 5.796, "b": 5.759, "c": 9.958, "beta": 125.2}, "sites": [["Sr", "4e", 0.2577, 0.0274, 0.7516], ["Bi", "2a", 0, 0, 0], ["Mg", "2d", 0.5, 0, 0.5], ["O", "4e", 0.1811, 0.0142, 0.2511], ["O", "4e", 0.2578, 0.7201, 0.0372], ["O", "4e", 0.3157, 0.2217, 0.036]], "relaxed_in": "r²SCAN", "starting_structure": "a calculated one from the Alexandria database"}, "ground_state": {"method": "r²SCAN", "program": "our DFT code", "energy_above_hull_meV_per_atom": 87, "magnetic_order": "ferromagnetic", "kind_of_order_is_decided_in_this_method": false}, "notes_on_the_results": {"notes": ["Within 1.5 eV of the Fermi level the density of states, per eV and atom and averaged over about 0.1 eV, is highest (1.68) at −0.60 eV. It stays above half of that from −2.18 to −0.23 eV, which reaches beyond those 1.5 eV. Within 1.5 eV of the Fermi level it is lowest (0.000) at +1.35 eV.", "The remaining notes are on the crystal's structure and ground state.", "The magnetic order is undecided, since the lowest states are too close to rank with confidence.", "The crystal's carriers and moments are those of holes in its anions' p bands. A functional without exact exchange spreads such holes too far, and so can a hybrid on the same symmetric structure. A real crystal would probably trap them, on single anions or in bonds between two, and not be a magnetic metal."]}, "run_times": {"this_property": ["Our DFT code, r²SCAN single point with density of states, 2 runs (20 atoms, 180 k-points, 1,152-point k-mesh for the density of states, spin-polarised): 2.2 to 2.5 min each on 16 vCPUs (AMD EPYC).", "Of these, the runs added for the analysis of the shells (methods run: r²SCAN) used 40 vCPU-minutes.", "Of these, the runs added for the analysis of the Fermi level (methods run: r²SCAN) used 35 vCPU-minutes.", "A calculation may also rest on runs that weren't added for it."]}}